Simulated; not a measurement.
{"formula": "ErPO4", "space_group": "I4_1/amd", "property": "the electronic and static permittivities, Born charges and optical vibrations at Γ", "method": {"name": "the dielectric response, starting from the crystal as relaxed in r²SCAN0", "program": "our DFT code", "run_in": "r²SCAN0", "as_run": ["Our DFT code calculated the response to a field and the vibrations at Γ by perturbation theory in r²SCAN0, for the relaxed crystal."], "by_quantity": ["birefringence: r²SCAN0, of the electrons alone, at long wavelengths; in size", "refractive index: r²SCAN0, of the electrons alone, at long wavelengths"], "in_general": "Perturbation theory gives the electronic permittivity and, except in most magnets, the Born charges. Where it can't take the ground state's functional, another stands in. Harmonic vibrations give the ions' part. Against measurements, r²SCAN's electronic permittivity was typically 5% off (HSE06's 2%), at worst 31% high or 66% low, and the top frequency 3%. Across 120 crystals, r²SCAN's static permittivity was typically 4% off below 20, and 21% above. Our DFT code gives the electrons' response and force constants. A repeat uses VASP. Our own scripts take slopes where runs give only forces or Berry phases, impose symmetry and sum rules, find the modes, and apply Gonze and Lee's formulas.", "caveats": ["Our PAW files hold the 4f electrons of Er in the core, as those of a trivalent ion, so its 4f moments and levels are left out unless a method treats that shell by name."]}, "notes": ["Our DFT code calculated the response to a field and the vibrations at Γ by perturbation theory in r²SCAN0, for the relaxed crystal."], "values": {"electronic_permittivity": 2.93, "static_permittivity": 7.9, "refractive_index": 1.712, "birefringence": 0.085, "lowest_optical_vibration_at_Γ_in_cm⁻¹": 124, "highest_vibration_at_Γ_without_the_longitudinal_shift_in_cm⁻¹": 1106, "highest_vibration_at_Γ_with_the_longitudinal_shift_in_cm⁻¹": 1236}, "structure": {"origin_choice": 2, "cell": {"a": 6.804, "c": 5.945}, "sites": [["Er", "4a", 0, 0.75, 0.125], ["P", "4b", 0, 0.25, 0.375], ["O", "16h", 0, 0.0745, 0.2143]], "relaxed_in": "r²SCAN0", "starting_structure": "a measured one from the Crystallography Open Database"}, "notes_on_the_results": {"notes": ["Electronic permittivity ε∞, with the ions held: 2.83 in the plane of a and b and 3.13 along c, with a mean of 2.93. Well below the gap and above the vibrations, the mean gives a refractive index of 1.712, and the birefringence is 0.085, with the higher index for a field along c.", "Born charges in e, as means over directions: Er +3.87, P +3.73 (principal values +3.43, +3.43 and +4.34), O −1.90 (principal values −2.84, −1.79 and −1.07).", "Static permittivity, with the ions free and the cell held: 7.58 in the plane of a and b and 8.64 along c, with a mean of 7.94. Of the 5.00 that the ions add to the mean, 2.38 comes from the vibration at 208 cm⁻¹ (kinetic energy 48% O, 35% Er and 17% P), 1.48 from that at 275 cm⁻¹ (54% O, 35% Er and 11% P) and 0.48 from that at 1032 cm⁻¹ (59% O and 41% P). The polar vibrations' mean frequency, weighted by what each adds and taken over inverse squares, is 255 cm⁻¹.", "Optical vibrations at Γ, without the longitudinal shift, run from 124 to 1106 cm⁻¹, and number 33. The lowest one's kinetic energy is 100% O, and the highest one's 60% O and 40% P. With the field that a long polar wave brings, the highest frequency in any direction is 1236 cm⁻¹, and that vibration's kinetic energy is 53% O and 47% P."]}, "run_times": {"this_calculation": ["Our DFT code, r²SCAN0 DFPT Γ-point phonons with their ground state (12 atoms, 4×4×4 k-mesh): 4.6 min on 16 vCPUs (AMD EPYC).", "Our DFT code, r²SCAN0 single point (12 atoms, 3×3×3 k-mesh): 11 s on 16 vCPUs (AMD EPYC).", "Our DFT code, r²SCAN0 DFPT permittivity and Born charges with their ground state (12 atoms, 3×3×3 k-mesh): 93 s on 16 vCPUs (Intel Xeon).", "Together these used 1.7 vCPU-hours."]}}